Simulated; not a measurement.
{"series": "Core levels after adsorption of Si2H6 on bare oxides", "what_changes": "the oxide", "about": "These values are gathered from the members' own records, and the series may have further members that aren't given here. A pair of members is compared in the methods that have both. The methods disagree on it if two put it in opposite orders, each by more than any stated margin, and it's otherwise too close to tell if one is within that margin. Signs are counted likewise. A percentage is null where the mean size is within the margin. Agreement between methods doesn't show that they're right.", "quantities": [{"quantity": "Si 2p3/2 binding energy from the clean face's vacuum level, in eV", "methods_and_checks": ["Plane-wave PAW DFT in VASP 6.6.1, as the difference of total energies with and without a core hole, corrected on a surface for the hole's periodic images. Each functional takes the same structure, which r²SCAN+rVV10 in our DFT code relaxed, mostly from a learned potential's proposal. Each element's binding energies are tied to one measured line, so the functionals' agreement on their size shows little, and it's their changes between members that test them. The runs have a frozen core, and on our test molecules r²SCAN's 2p shifts of Al, Si, P and S were on average 6 to 7% larger than all-electron PySCF's, by up to 0.6 eV, and some metals' were off by as large a share or more. A small shift whose initial- and final-state parts nearly cancel can be off by a larger one. A member with unlike atoms of an element gives the sort that its note names. Unless the quantity names an element, that atom can be of another element from one member to the next, as the one that binds comes first. Outside metals each face has its own zero, its vacuum level, so a change of binding energy between faces includes that of their potentials, and spectra wouldn't show it as it stands. Members can differ in their site and coverage, and their own records have the known errors."], "members": [{"member": "bare monoclinic ZrO₂(-111)", "note": "2p3/2 of Si in Si2H6, bonded to 3 H and Si, and to O of the surface; its sort is unchecked against measurements", "r²SCAN": 105.58, "HSE06": 105.69, "PBEsol": 105.56}, {"member": "bare monoclinic HfO₂(-111)", "note": "2p3/2 of Si in Si2H6, bonded to 3 H and Si, and to O of the surface; its sort is unchecked against measurements", "r²SCAN": 105.81, "HSE06": 105.91, "PBEsol": 105.77}], "agreement": {"margin": 0.1, "all methods": {"on_each_member's_sign": {"agree": 2, "disagree": 0}, "on_each_pair's_order": {"agree": 1, "disagree": 0}}, "HSE06 against r²SCAN": {"on_each_member's_sign": {"agree": 2, "disagree": 0}, "on_each_pair's_order": {"agree": 1, "disagree": 0}, "mean_difference": 0.105, "mean_absolute_difference_as_percent_of_the_mean_size": 0.1, "mean_absolute_difference_in_changes_between_members_as_percent_of_their_mean_size": 4.3}, "PBEsol against r²SCAN": {"on_each_member's_sign": {"agree": 2, "disagree": 0}, "on_each_pair's_order": {"agree": 1, "disagree": 0}, "mean_difference": -0.03, "mean_absolute_difference_as_percent_of_the_mean_size": 0.0, "mean_absolute_difference_in_changes_between_members_as_percent_of_their_mean_size": 8.7}}}, {"quantity": "shift from free Si2H6's Si bonded to 3 H and Si, in eV", "methods_and_checks": ["Plane-wave PAW DFT in VASP 6.6.1, as the difference of total energies with and without a core hole, corrected on a surface for the hole's periodic images. Each functional takes the same structure, which r²SCAN+rVV10 in our DFT code relaxed, mostly from a learned potential's proposal. Each element's binding energies are tied to one measured line, so the functionals' agreement on their size shows little, and it's their changes between members that test them. The runs have a frozen core, and on our test molecules r²SCAN's 2p shifts of Al, Si, P and S were on average 6 to 7% larger than all-electron PySCF's, by up to 0.6 eV, and some metals' were off by as large a share or more. A small shift whose initial- and final-state parts nearly cancel can be off by a larger one. A member with unlike atoms of an element gives the sort that its note names. Unless the quantity names an element, that atom can be of another element from one member to the next, as the one that binds comes first. Outside metals each face has its own zero, its vacuum level, so a change of binding energy between faces includes that of their potentials, and spectra wouldn't show it as it stands. Members can differ in their site and coverage, and their own records have the known errors."], "members": [{"member": "bare monoclinic ZrO₂(-111)", "note": "2p3/2 of Si in Si2H6, bonded to 3 H and Si, and to O of the surface; counted from free Si2H6's Si bonded to 3 H and Si; its sort is unchecked against measurements", "r²SCAN": -1.0, "HSE06": -0.91, "PBEsol": -1.06}, {"member": "bare monoclinic HfO₂(-111)", "note": "2p3/2 of Si in Si2H6, bonded to 3 H and Si, and to O of the surface; counted from free Si2H6's Si bonded to 3 H and Si; its sort is unchecked against measurements", "r²SCAN": -0.77, "HSE06": -0.69, "PBEsol": -0.85}], "agreement": {"margin": 0.1, "all methods": {"on_each_member's_sign": {"agree": 2, "disagree": 0}, "on_each_pair's_order": {"agree": 1, "disagree": 0}}, "HSE06 against r²SCAN": {"on_each_member's_sign": {"agree": 2, "disagree": 0}, "on_each_pair's_order": {"agree": 1, "disagree": 0}, "mean_difference": 0.085, "mean_absolute_difference_as_percent_of_the_mean_size": 9.6, "mean_absolute_difference_in_changes_between_members_as_percent_of_their_mean_size": 4.3}, "PBEsol against r²SCAN": {"on_each_member's_sign": {"agree": 2, "disagree": 0}, "on_each_pair's_order": {"agree": 1, "disagree": 0}, "mean_difference": -0.07, "mean_absolute_difference_as_percent_of_the_mean_size": 7.9, "mean_absolute_difference_in_changes_between_members_as_percent_of_their_mean_size": 8.7}}}, {"quantity": "shift from the substrate's own line, of a surface atom that the species has changed, in eV", "methods_and_checks": ["Plane-wave PAW DFT in VASP 6.6.1, as the difference of total energies with and without a core hole, corrected on a surface for the hole's periodic images. Each functional takes the same structure, which r²SCAN+rVV10 in our DFT code relaxed, mostly from a learned potential's proposal. Each element's binding energies are tied to one measured line, so the functionals' agreement on their size shows little, and it's their changes between members that test them. The runs have a frozen core, and on our test molecules r²SCAN's 2p shifts of Al, Si, P and S were on average 6 to 7% larger than all-electron PySCF's, by up to 0.6 eV, and some metals' were off by as large a share or more. A small shift whose initial- and final-state parts nearly cancel can be off by a larger one. A member with unlike atoms of an element gives the sort that its note names. Unless the quantity names an element, that atom can be of another element from one member to the next, as the one that binds comes first. Outside metals each face has its own zero, its vacuum level, so a change of binding energy between faces includes that of their potentials, and spectra wouldn't show it as it stands. Members can differ in their site and coverage, and their own records have the known errors."], "members": [{"member": "bare monoclinic ZrO₂(-111)", "note": "1s of surface O bonded to 2 Zr, and to Si of the species; its sort is unchecked against measurements", "r²SCAN": -0.03, "HSE06": -0.07, "PBEsol": -0.05}, {"member": "bare monoclinic HfO₂(-111)", "note": "1s of surface O bonded to 2 Hf, and to Si of the species; its sort is unchecked against measurements", "r²SCAN": -0.08, "HSE06": -0.11, "PBEsol": -0.1}], "agreement": {"margin": 0.1, "all methods": {"on_each_member's_sign": {"agree": 0, "disagree": 0, "too_close_to_tell": 2}, "on_each_pair's_order": {"agree": 0, "disagree": 0, "too_close_to_tell": 1}}, "HSE06 against r²SCAN": {"on_each_member's_sign": {"agree": 0, "disagree": 0, "too_close_to_tell": 2}, "on_each_pair's_order": {"agree": 0, "disagree": 0, "too_close_to_tell": 1}, "mean_difference": -0.035, "mean_absolute_difference_as_percent_of_the_mean_size": null, "mean_absolute_difference_in_changes_between_members_as_percent_of_their_mean_size": null}, "PBEsol against r²SCAN": {"on_each_member's_sign": {"agree": 0, "disagree": 0, "too_close_to_tell": 2}, "on_each_pair's_order": {"agree": 0, "disagree": 0, "too_close_to_tell": 1}, "mean_difference": -0.02, "mean_absolute_difference_as_percent_of_the_mean_size": null, "mean_absolute_difference_in_changes_between_members_as_percent_of_their_mean_size": null}}}]}